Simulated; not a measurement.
{"formula": "Fe7O4(PO4)4", "space_group": "P-1", "property": "magnetic ordering temperature, exchange couplings and magnons", "method": {"name": "r²SCAN+U (U = 2.5 eV on Fe) fit to collinear orders' energies, with a classical Monte Carlo", "program": "The DFT code and UppASD 6.0.2", "known_error": "On oxides and fluorides with a U it was mostly too low, and came within a quarter of the measured ordering temperature for 7 of 9 in our first test but only 1 of 11 in a second, where it gave 0.1 to 2 times the measured one, and it was far too high for a ferromagnetic iodide."}, "notes": ["The couplings are from the energies of collinear orders, with the relaxed crystal held. 24 runs were made, in cells of up to 62 atoms. The k-meshes have 18 to 36 points.", "In a ferrimagnet the Curie–Weiss temperature describes only the susceptibility far above the transition, and says little about the transition itself.", "The Curie–Weiss temperature is much rougher than an ordering temperature, and can have the wrong sign where couplings compete.", "A coupling's neighbours are the number of such pairs that an atom of its first site has, on average.", "With a U the couplings and magnons may still be too strong. Classical spins order too low, which can hide that in the temperature.", "An element's sites are numbered as they come in the structure.", "The remaining notes are on the crystal's structure and ground state.", "In our tests on oxides, the gap in r²SCAN with a U missed measured ones by 0.5 eV on average, and was about as often too wide as too narrow.", "r²SCAN+U can choose the wrong magnetic order, or give one to a crystal that really has none."], "caution": "Some of these results are doubtful; see the notes after them.", "structure": {"cell": {"a": 7.241, "b": 7.344, "c": 7.512, "alpha": 90.36, "beta": 91.29, "gamma": 117.91}, "sites": [["Fe", "1a", 0, 0, 0], ["Fe", "1c", 0, 0.5, 0], ["Fe", "1f", 0.5, 0, 0.5], ["Fe", "2i", 0.2407, 0.753, 0.7588], ["Fe", "2i", 0.2815, 0.2687, 0.2757], ["P", "2i", 0.0051, 0.2486, 0.627], ["P", "2i", 0.4883, 0.2522, 0.8752], ["O", "2i", -0.0056, 0.7552, 0.8663], ["O", "2i", 0.0695, 0.4416, 0.7472], ["O", "2i", 0.0606, 0.9361, 0.2489], ["O", "2i", 0.1822, 0.2797, 0.5086], ["O", "2i", 0.1893, 0.79, 0.4895], ["O", "2i", 0.3073, 0.1909, 0.0046], ["O", "2i", 0.3183, 0.7246, 0.015], ["O", "2i", 0.4132, 0.0732, 0.7385], ["O", "2i", 0.4592, 0.5513, 0.221], ["O", "2i", 0.4956, 0.2089, 0.3473]], "relaxed_in": "r²SCAN+U (U = 2.5 eV on Fe)", "starting_structure": "a calculated one from the Materials Project"}, "values": {"curie_temperature_K": 215, "mean_field_temperature_K": 537, "curie_weiss_temperature_K": -318, "model_keeps_the_order": true, "magnon_bandwidth_meV": 116, "spin_wave_stiffness_meV_Å2": 311, "exchange_stiffness_pJ_per_m": 1.4, "mean_spins_with_what_they_induce_μB": {"Fe1": 5.0, "Fe2": 4.0, "Fe3": 5.0, "Fe4": 5.0, "Fe5": 5.0}, "chief_couplings": [{"pair": "Fe2–Fe4", "distance_Å": 2.63, "neighbours": 2, "spins": "parallel", "J_meV": 65.8}, {"pair": "Fe3–Fe4", "distance_Å": 2.76, "neighbours": 2, "spins": "parallel", "J_meV": -7.7}, {"pair": "Fe3–Fe5", "distance_Å": 3.48, "neighbours": 2, "spins": "opposed", "J_meV": -59.2}, {"pair": "Fe3–Fe5", "distance_Å": 5.1, "neighbours": 2, "spins": "opposed", "J_meV": -0.8}, {"pair": "Fe4–Fe5", "distance_Å": 3.55, "neighbours": 1, "spins": "opposed", "J_meV": -49.7}, {"pair": "Fe4–Fe5", "distance_Å": 3.71, "neighbours": 1, "spins": "opposed", "J_meV": -21.7}, {"pair": "Fe4–Fe5", "distance_Å": 5.17, "neighbours": 1, "spins": "opposed", "J_meV": -2.0}, {"pair": "Fe1–Fe4", "distance_Å": 3.56, "neighbours": 2, "spins": "opposed", "J_meV": -27.7}, {"pair": "Fe1–Fe2", "distance_Å": 3.67, "neighbours": 2, "spins": "opposed", "J_meV": -11.8}, {"pair": "Fe2–Fe5", "distance_Å": 3.8, "neighbours": 2, "spins": "opposed", "J_meV": -6.4}, {"pair": "Fe5–Fe5", "distance_Å": 4.71, "neighbours": 1, "spins": "parallel", "J_meV": -5.8}, {"pair": "Fe4–Fe4", "distance_Å": 5.18, "neighbours": 1, "spins": "parallel", "J_meV": -5.5}]}, "ground_state": {"method": "r²SCAN+U", "program": "dft", "energy_above_hull_meV_per_atom": 16, "magnetic_order": "ferrimagnetic"}, "notes_on_the_results": {"notes": ["They are fitted to E = −Σ J e·e over pairs of unit vectors, so a positive J favours parallel spins. There are 16 couplings, out to 5.2 Å, which take in those of longer bonds. Of the couplings, 4 are too small to tell from none, and taken as none. The fit has no separate term for one bond within that reach, at 5.19 Å, so its coupling is either missing or taken in by others. The fit misses the energies by 0.38 meV per spin, where those energies span 130 meV per spin.", "All of one atom's couplings add up to: Fe1 +79.0, Fe2 +168, Fe3 +105, Fe4 +154, Fe5 +134 meV. In such a sum each counts as positive where it favours this order. In the model, parallel spins lie 102 meV per spin above this order, with the structure held.", "In the model this order is stable against every small turn, so no spiral, canting or other order lies lower.", "The magnons are from linear spin-wave theory without anisotropy. Their stiffness is the geometric mean of three principal values that run from 58 to 1100 meV Å².", "With the same couplings, quantum spins that all had one S would have mean-field and Curie–Weiss temperatures (S + 1)/S times as large as these classical ones. But the model's moments differ in size, and if the real spins do too, no such factor holds."]}, "run_times": {"this_property": ["r²SCAN+U single point, 24 runs (spin-polarised): from 13 s (31 atoms, 36 k-points) to 1.8 min (62 atoms, 18 k-points) on 16 vCPUs, summing to 12 min.", "UppASD, classical Heisenberg Monte Carlo temperature scan with the model's ground state and spin waves (7 spins and 22 couplings per cell, supercells of some thousands of spins): 19 s on 16 vCPUs (AMD EPYC).", "Together these used 3.4 vCPU-hours."]}}